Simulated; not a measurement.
{"formula": "FePS", "space_group": "P2_1/c", "property": "orbital make-up of the electronic states", "method": {"name": "r²SCAN, with Löwdin's projections of the states", "program": "our DFT code", "known_error": "In our tests on 61 crystals, our DFT code and VASP agreed within 0.05 eV on a centre and 1 point on a share nine times in ten, but another choice of orbitals often changes a share by 10 to 60% of itself, and typically moves a centre by 0.1 eV, or by 0.3 for an early metal's d and 0.7 for a metal's p."}, "notes": ["Our DFT code projects the states on free atoms' orbitals, made orthogonal by Löwdin's method, and our own script averages over energy, so counts and shares are approximate.", "A shell's centre is the mean energy of the middle 80% of its filled states, over all its element's atoms, and its marks are the means around their 10% and 90% points. Its count includes its share of the bonds, so a formally empty shell has one too.", "Energies are from the valence-band top, and states are counted down to −12 eV, or −17 for P 3p and S 3p. A shell may have gaps between its marks, so its centre is a mean and needn't be a level. Weight in a distant band can pull a mark far out, and the centre too.", "The shares of the highest filled and the lowest empty state are means over any states that are degenerate with them. Those within 0.3 eV can differ, since a flatter band nearby can outweigh that state.", "The rest of the states lies in shells that aren't named, such as most elements' outer s, or in no orbital, as between the atoms. Most metals' empty p shells aren't projected on, so their neighbours' counts and shares take in part of that weight."], "caution": "The crystal's structure or ground state is in some doubt; see the notes after the results.", "structure": {"cell": {"a": 5.499, "b": 5.489, "c": 5.543, "beta": 111.1}, "sites": [["Fe", "4e", 0.2235, 0.0008, 0.2074], ["P", "4e", 0.3524, 0.6263, 0.1266], ["S", "4e", 0.1596, 0.1255, 0.8161]], "relaxed_in": "r²SCAN", "starting_structure": "a calculated one from the Materials Project"}, "values": {"filled_shells": {"Fe 3d": {"electrons_per_atom": 7.0, "centre_eV": -1.59, "lower_mark_eV": -4.7, "upper_mark_eV": -0.4}, "P 3p": {"electrons_per_atom": 3.4, "centre_eV": -3.64, "lower_mark_eV": -8.8, "upper_mark_eV": -0.9}, "S 3p": {"electrons_per_atom": 4.3, "centre_eV": -4.89, "lower_mark_eV": -8.3, "upper_mark_eV": -1.9}}, "shares_within_0.3_eV_of_the_valence_band_top_percent": {"Fe 3d": 80, "P 3p": 9, "S 3p": 7, "the rest": 5}, "shares_within_0.3_eV_of_the_conduction_band_bottom_percent": {"Fe 3d": 75, "S 3p": 18, "P 3p": 4, "the rest": 2}, "shares_of_the_highest_filled_state_percent": {"Fe 3d": 73, "P 3p": 11, "S 3p": 11, "the rest": 5}, "shares_of_the_lowest_empty_state_percent": {"Fe 3d": 80, "S 3p": 16, "P 3p": 2, "the rest": 2}}, "ground_state": {"method": "r²SCAN", "program": "our DFT code", "energy_above_hull_meV_per_atom": 37, "magnetic_order": "none"}, "notes_on_the_results": {"notes": ["The remaining notes are on the crystal's structure and ground state.", "The crystal lies 37 meV per atom above another structure of this formula, one from our own calculations in space group P2_1/c too but with its atoms arranged differently.", "At its size, the gap in r²SCAN is typically 20 to 40% too narrow, by our tests, and can be under half the real one."]}, "run_times": {"this_property": ["Our DFT code, r²SCAN single point with density of states (12 atoms, 6×6×6 k-mesh, 1,210-point k-mesh for the density of states): 25 s on 16 vCPUs (AMD EPYC)."]}}